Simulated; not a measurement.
{"formula": "MgGeO3", "space_group": "R-3", "property": "Seebeck coefficient against doping and temperature", "of": {"carriers": "electrons"}, "method": {"name": "Boltzmann equation at a constant relaxation time, on r²SCAN's bands with spin–orbit coupling", "program": "The DFT code and BoltzTraP2 26.3.1"}, "notes": ["BoltzTraP2 interpolated the bands from 257 k-points that symmetry leaves distinct, and misses further points near the edges by about 2 meV.", "Each mass is that of one parabolic band with as many electrons and the same conductivity or Seebeck coefficient.", "The values without an axis are for grains of all orientations side by side.", "While one sign of carrier conducts, the coefficient depends on how the relaxation time changes with energy, and not on its length. The second set of values has scattering in proportion to the density of states, which in doped crystals missed measurements by more, nearly always falling short, and sometimes had the wrong sign.", "The highest power factor is sought among the dopings of 10¹⁷ to 10²¹ per cm³ that give the coefficient the carriers' own sign, and leave the Fermi level within 0.5 eV of the gap.", "Doping only moves the Fermi level in the static crystal's bands, which is crude at 10²¹ per cm³. Phonon drag and polarons are left out, and whether the crystal can be so doped or so heated isn't calculated.", "The remaining notes are on the crystal's structure and ground state.", "The measured crystal that matches it was made under high pressure, and may be only metastable at normal pressure.", "A real form can lie above another if it is made at high pressure or temperature. DFT can also misrank two forms, as r²SCAN puts rutile above anatase, and hcp Co above bcc.", "The gap in r²SCAN is typically 20 to 30% too narrow, by our tests."], "caution": "Some of these results are doubtful; see the notes after them.", "values": {"net_doping_per_cm3": [1e+18, 1e+19, 1e+20, 1e+21], "seebeck_coefficient_microvolt_per_K": {"300 K": [-362, -176, -51, null], "600 K": [-452, -259, -97, null], "900 K": [-506, -310, -134, null]}, "seebeck_coefficient_with_scattering_by_density_of_states_microvolt_per_K": {"300 K": [-313, -136, -30, null], "600 K": [-403, -212, -62, null], "900 K": [-455, -260, -92, null]}, "seebeck_coefficient_by_axis_microvolt_per_K": {"a": {"300 K": [-362, -176, -51, null], "600 K": [-453, -259, -97, null], "900 K": [-506, -311, -134, null]}, "c": {"300 K": [-362, -176, -51, null], "600 K": [-452, -258, -96, null], "900 K": [-506, -310, -134, null]}}, "conductivity_over_relaxation_time_1e18_per_ohm_m_s": {"300 K": [0.077, 0.76, 7.1, null], "600 K": [0.074, 0.74, 7.0, null], "900 K": [0.072, 0.71, 6.8, null]}, "conductivity_over_relaxation_time_by_axis_1e18_per_ohm_m_s": {"a": {"300 K": [0.08, 0.79, 7.4, null], "600 K": [0.078, 0.77, 7.3, null], "900 K": [0.075, 0.75, 7.1, null]}, "c": {"300 K": [0.07, 0.69, 6.4, null], "600 K": [0.068, 0.67, 6.3, null], "900 K": [0.065, 0.65, 6.2, null]}}, "fermi_level_above_the_conduction_band_bottom_eV": {"300 K": [-0.04, 0.03, 0.21, null], "600 K": [-0.14, -0.01, 0.19, null], "900 K": [-0.26, -0.08, 0.17, null]}, "conductivity_mass_in_electron_masses": {"300 K": [0.37, 0.37, 0.4, null], "600 K": [0.38, 0.38, 0.4, null], "900 K": [0.39, 0.39, 0.41, null]}, "seebeck_mass_in_electron_masses": {"300 K": [0.36, 0.36, 0.37, null], "600 K": [0.36, 0.36, 0.37, null], "900 K": [0.37, 0.37, 0.38, null]}, "highest_power_factor_over_relaxation_time_1e10_W_per_m_K2_s": {"300 K": 2.5, "600 K": 6.9, "900 K": 12}, "doping_at_that_power_factor_per_cm3": {"300 K": 2e+19, "600 K": 5e+19, "900 K": 1e+20}, "seebeck_coefficient_at_that_power_factor_microvolt_per_K": {"300 K": -131, "600 K": -135, "900 K": -134}, "gap_of_these_bands_eV": 4.86}, "structure": {"cell": {"a": 4.943, "c": 13.749}, "sites": [["Mg", "6c", 0, 0, 0.1415], ["Ge", "6c", 0, 0, 0.3463], ["O", "18f", 0.0175, 0.3759, 0.9227]], "relaxed_in": "r²SCAN", "starting_structure": "a measured one from the Crystallography Open Database"}, "ground_state": {"method": "r²SCAN", "program": "dft", "energy_above_hull_meV_per_atom": 9, "magnetic_order": "none"}, "notes_on_the_results": {"notes": ["The bands have a gap of 4.86 eV, against a gap of 4.86 eV without spin–orbit coupling.", "Within 0.3 eV of their bottom, the conduction bands have minima at Γ (one valley).", "A null Seebeck coefficient at one doping is where the Fermi level would lie over 0.5 eV beyond the gap, which wasn't calculated.", "The remaining notes are on the crystal's structure and ground state.", "The crystal lies 9 meV per atom above another structure of this formula, a measured one (COD 9000963) in space group C2/c."], "on_the_method": {"known_error": "In our only tests with gaps over 1 eV in r²SCAN, on three oxides and TiCoSb, whose gaps reach 2.2 eV, it fell short of all 14 measured coefficients, typically by a third."}}, "run_times": {"this_property": ["r²SCAN+SOC single point with band energies, 3 runs (10 atoms, 100 k-points): from 7 s (bands at 27 k-points) to 13 s (bands at 192 k-points) on 16 vCPUs (AMD EPYC), summing to 31 s.", "BoltzTraP2, band interpolation and Boltzmann transport (10 atoms, 10 bands, 257 irreducible k-points): 11 s on 4 vCPUs (AMD EPYC).", "BoltzTraP2, band interpolation and search for valleys (10 atoms, 10 bands, 257 irreducible k-points): 5 s on 4 vCPUs (AMD EPYC).", "Together these used 9.3 vCPU-minutes."]}}